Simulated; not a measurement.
{"formula": "Li2Si2O5", "space_group": "Ccc2", "property": "Bader charges", "method": {"name": "r²SCAN, with Bader's analysis of the density", "program": "our DFT code", "known_error": "In our tests on over 100 crystals, our DFT code's and VASP's mean charges of an element differed by 0.01 e in the median, and by about 0.3 e at most, in perchlorates, where our DFT code's match a calculation with all the electrons."}, "notes": ["A Bader charge is not an oxidation state: in a salt it's usually smaller, and in an alloy it also counts how the atoms share the space.", "Our own script averages the atoms' charges, and gives any maximum of the density on a bond between two like atoms of a non-metal or metalloid to those atoms.", "The remaining notes are on the crystal's structure and ground state.", "The gap in r²SCAN is typically 20 to 30% too narrow, by our tests."], "values": {"mean_charges_e": {"Li": 0.9, "Si": 3.34, "O": -1.69}, "mean_basin_volumes_Å3": {"Li": 3.0, "Si": 2.8, "O": 18.0}}, "structure": {"cell": {"a": 5.805, "b": 14.633, "c": 4.779}, "sites": [["Li", "8d", 0.1518, 0.0572, 0], ["Si", "8d", 0.1557, 0.3521, 0.5021], ["O", "4c", 0.25, 0.25, 0.5604], ["O", "8d", 0.0942, 0.3626, 0.1664], ["O", "8d", 0.169, 0.0713, 0.5972]], "relaxed_in": "r²SCAN", "starting_structure": "a measured one from the Crystallography Open Database"}, "ground_state": {"method": "r²SCAN", "program": "our DFT code", "energy_above_hull_meV_per_atom": 0, "magnetic_order": "none"}, "run_times": {"this_property": ["Our DFT code, r²SCAN single point with Bader charges (18 atoms, 200 k-points): 21 s on 4 vCPUs (AMD EPYC)."]}}